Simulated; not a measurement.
{"formula": "Y4Bi2PTe", "space_group": "P2/m", "property": "orbital make-up of the electronic states", "method": {"name": "r²SCAN+rVV10, with Löwdin's projections of the states", "program": "our DFT code", "known_error": "In our tests on 61 crystals, our DFT code and VASP agreed within 0.05 eV on a centre and 1 point on a share nine times in ten, but another choice of orbitals often changes a share by 10 to 60% of itself, and typically moves a centre by 0.1 eV, or by 0.3 for an early metal's d and 0.7 for a metal's p."}, "notes": ["Our DFT code projects the states on free atoms' orbitals, made orthogonal by Löwdin's method, and our own script averages over energy, so counts and shares are approximate.", "A shell's centre is the mean energy of the middle 80% of its filled states, over all its element's atoms, and its marks are the means around their 10% and 90% points. Its count includes its share of the bonds, so a formally empty shell has one too.", "Energies are from the Fermi level, and states are counted down to −17 eV. A shell may have gaps between its marks, so its centre is a mean and needn't be a level. Weight in a distant band can pull a mark far out, and the centre too.", "Densities of states are of both spins, and are converged to about 5%, except beside narrow peaks and in dips. Those at the Fermi level are averaged over about 0.1 eV, so beside a steep edge they take in its tail.", "The rest of the states lies in shells that aren't named, such as most elements' outer s, or in no orbital, as between the atoms. Most metals' empty p shells aren't projected on, so their neighbours' counts and shares take in part of that weight.", "The d shell of Y is wide enough to take in part of the neighbours' states, so its weight in the filled states and at the Fermi level can be too high.", "These states are calculated without spin–orbit coupling, which would split Bi 6p and Te 5p."], "values": {"filled_shells": {"Y 4d": {"electrons_per_atom": 2.0, "centre_eV": null, "lower_mark_eV": null, "upper_mark_eV": -0.8}, "Bi 6s": {"electrons_per_atom": 1.6, "centre_eV": -11.16, "lower_mark_eV": -11.6, "upper_mark_eV": -10.4}, "Bi 6p": {"electrons_per_atom": 3.9, "centre_eV": -2.57, "lower_mark_eV": -4.2, "upper_mark_eV": -1.4}, "P 3p": {"electrons_per_atom": 4.1, "centre_eV": -3.22, "lower_mark_eV": -4.3, "upper_mark_eV": -2.2}, "Te 5s": {"electrons_per_atom": 1.6, "centre_eV": -12.78, "lower_mark_eV": -12.9, "upper_mark_eV": -12.2}, "Te 5p": {"electrons_per_atom": 4.5, "centre_eV": -4.46, "lower_mark_eV": -5.3, "upper_mark_eV": -2.9}}, "states_at_the_fermi_level_per_eV_per_atom": 0.27, "mean_states_per_eV_per_atom_in_ranges_from_the_fermi_level": {"−1.5 to 0 eV": 0.21, "−0.3 to 0 eV": 0.22, "0 to 0.3 eV": 0.37, "0 to 1.5 eV": 0.49}, "shares_at_the_fermi_level_percent": {"Y 4d": 79, "Bi 6p": 9, "P 3p": 3, "Te 5p": 3, "the rest": 6}, "states_at_the_fermi_level_per_eV_per_atom_of_its_element": {"Y 4d": 0.42, "Bi 6s": 0.003, "Bi 6p": 0.098, "P 3p": 0.054, "Te 5s": 0.005, "Te 5p": 0.054}}, "structure": {"cell": {"a": 7.489, "b": 4.291, "c": 7.47, "beta": 109.29}, "sites": [["Y", "2m", 0.2284, 0, 0.7301], ["Y", "2n", 0.2347, 0.5, 0.2608], ["Bi", "1a", 0, 0, 0], ["Bi", "1e", 0.5, 0.5, 0], ["P", "1f", 0, 0.5, 0.5], ["Te", "1g", 0.5, 0, 0.5]], "relaxed_in": "r²SCAN+rVV10", "starting_structure": "a calculated one from the Alexandria database"}, "ground_state": {"method": "r²SCAN+rVV10", "program": "our DFT code", "energy_above_hull_meV_per_atom": 74, "magnetic_order": "none"}, "notes_on_the_results": {"notes": ["Part of Y 4d lies far down, among the s bands, which pull its lower mark down to −8.8 eV, and can pull its centre too, which comes out at −3.14 eV, so neither is given as a value.", "Within 1.5 eV of the Fermi level the density of states, per eV and atom and averaged over about 0.1 eV, is highest (0.74) at the upper end of that range. Within 1.5 eV of the Fermi level it is lowest (0.12) at −0.65 eV."]}, "run_times": {"this_property": ["Our DFT code, r²SCAN+rVV10 single point with density of states (8 atoms, 200 k-points, 1,500-point k-mesh for the density of states): 55 s on 16 vCPUs (Intel Xeon)."]}}